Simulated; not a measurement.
{"formula": "Y2RhCu", "space_group": "Fm-3m", "property": "Bader charges", "method": {"name": "r²SCAN, with Bader's analysis of the density", "program": "our DFT code", "known_error": "In our tests on over 100 crystals, our DFT code's and VASP's mean charges of an element differed by 0.01 e in the median, and by about 0.3 e at most, in perchlorates, where our DFT code's match a calculation with all the electrons."}, "notes": ["A Bader charge is not an oxidation state: in a salt it's usually smaller, and in an alloy it also counts how the atoms share the space.", "Our own script averages the atoms' charges, and gives any maximum of the density on a bond between two like atoms of a non-metal or metalloid to those atoms.", "Electrons between the atoms, as in an electride, count as an atom's unless the density has a maximum there."], "caution": "The crystal's structure or ground state is in some doubt; see the notes after the results.", "structure": {"cell": {"a": 6.878}, "sites": [["Y", "8c", 0.25, 0.25, 0.25], ["Rh", "4a", 0, 0, 0], ["Cu", "4b", 0.5, 0.5, 0.5]], "relaxed_in": "r²SCAN", "starting_structure": "a calculated one from the Open Quantum Materials Database"}, "values": {"mean_charges_e": {"Y": 1.57, "Rh": -2.0, "Cu": -1.14}, "mean_basin_volumes_Å3": {"Y": 15.5, "Rh": 28.6, "Cu": 21.7}}, "ground_state": {"method": "r²SCAN", "program": "our DFT code", "energy_above_hull_meV_per_atom": 31, "magnetic_order": "none"}, "notes_on_the_results": {"notes": ["The remaining notes are on the crystal's structure and ground state.", "The crystal lies 31 meV per atom above another structure of this formula, one from OQMD in space group P2_1/m."]}, "run_times": {"this_property": ["Our DFT code, r²SCAN single point with Bader charges (4 atoms, 14×14×14 k-mesh): 14 s on 4 vCPUs (Intel Xeon)."]}}